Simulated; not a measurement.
{"reaction": "GeMe3(OEt) → GeMe2(OEt) + Me", "what": "Loss of Me from ethoxytrimethylgermane as a radical, in the gas", "ligands": {"Me": "methyl", "OEt": "ethoxo"}, "about": "Each species is calculated as one uncharged molecule in vacuum, in its lowest form found, whatever its form in a real solid, liquid or vapour. Molecules are chosen to fill series, and some have never been made.", "series": ["Loss of Me from MMe3(OEt) as a radical, in the gas", "Loss of X from Ge(OEt)X3 as a radical, in the gas", "Loss of Me from GeMe3Z as a radical, in the gas"], "method": {"program": "The DFT code, in Gaussian basis sets, with all electrons and scalar relativity (X2C).", "structures": "Shapes, conformers and spins were searched with the learned potential OrbMol-v2. The lowest few of each spin were then relaxed in PBE0-D3(BJ), which also gave the harmonic vibrations. That used x2c-TZVPPall on C and H, and the energies' basis on other atoms.", "energies": "Single points on those structures, each with a search for lower electronic states, in x2c-TZVPPall (quadruple zeta from K on) with added diffuse functions, and with no counterpoise correction. Open shells are unrestricted, and so is a singlet where that lowers it. Each species has the spin that is lowest in ωB97M-V, which is the main method. ωB97M(2) is a double hybrid.", "CCSD(T)": "On restricted Hartree–Fock orbitals, in x2c-TZVPPall, plus MP2's change on going to x2c-QZVPPall with added diffuse functions. Hf to Hg instead have cc-pwCVTZ-PP and cc-pwCVQZ-PP, with core potentials. The valence is correlated, with any shells just under it, and the rest is frozen. It isn't extrapolated to a complete basis.", "thermal_terms": "An ideal gas at 1 bar, of rigid rotors with PBE0-D3(BJ)'s unscaled harmonic vibrations. The entropy of modes under about 100 cm⁻¹ is damped by Grimme's formula. Only one conformer counts, so entropies and free energies of floppy molecules are rough. All the methods share these terms, and the spin–orbit shift.", "charges_and_bond_orders": "Intrinsic charges and spin populations come from the DFT code's own form of intrinsic atomic orbitals, and bond orders are Wiberg–Mayer indices in similar orbitals.", "spin_orbit_coupling": "Only degenerate radicals' first-order lowering is counted, from their PBE0 orbitals, or for a free atom from the DFT code's built-in PBE atom."}, "check_against_measurements": "On 36 measured main-group bond enthalpies (nearly all to H, halogens or alkyls, and none of them to Ga or In), ωB97M-V is off by a mean of 10 kJ/mol (3.1%), and passes the marks that were set beforehand. Its changes between like molecules are 18% off, and 40 of the 40 clear ones have the right sign. The other methods' mean errors are PBE0-D3(BJ) 4.7% on 39, r²SCAN-D4 5.4% on 39, ωB97M(2) 3.3%, CCSD(T) 3.3% on 38. Cases that the two ωB97M functionals were probably fitted to don't count for those.", "check_of_the_search": "Of 139 random reactions that were searched again, with 2.5 times the effort and other random starts, 0 of 263 species and 2 of 32 saddles came out over 4 kJ/mol lower. The largest fall in a barrier was 41 kJ/mol (13%). The reaction enthalpies moved by a mean of 0.1 kJ/mol (0.04%). That leaves out 1 whose repeat hadn't ended.", "products_less_reactants": {"enthalpy_at_298_K_kJ_per_mol": {"ωB97M-V": 334.6, "PBE0-D3(BJ)": 325.5, "r²SCAN-D4": 307.0, "ωB97M(2)": 341.2, "CCSD(T)": 338.7}, "agreement": "The 5 values agree on its sign. They span 34 kJ/mol, or 10% of ωB97M-V's.", "its_parts_kJ_per_mol": {"ωB97M-V electronic energy": 349.8, "spin–orbit shift": 0.0, "PBE0-D3(BJ) zero-point energy": -20.0, "heating to 298 K": 4.9}, "PBE0-D3(BJ)_entropy_at_298_K_J_per_mol_K": 168, "ωB97M-V_Gibbs_energy_at_1_bar_kJ_per_mol": {"298 K": 284, "500 K": 250, "700 K": 215}, "D3(BJ)_dispersion's_part_of_PBE0's_value_kJ_per_mol": 8.3}, "the_broken_bond_in_PBE0-D3(BJ)": {"ligand": "Me", "distances_Å": {"Ge–C": 1.946}, "bond_order": 0.88, "relaxed_force_constant_N_per_m": 258, "ligand's_intrinsic_charge_e": -0.26, "ligand's_Bader_charge_e": -0.39, "electronic_energy_to_part_the_unrelaxed_fragments_kJ_per_mol": 374, "their_relaxation_afterwards_kJ_per_mol": {"the rest": -1, "the ligand": -33}}, "ceilings_on_the_rate": {"method": "A rough ceiling, as no path was searched: the equilibrium constant, times the rate at which the two products would rejoin if every collision of hard spheres 5 Å across did so, and at most kT/h. A barrier to rejoining, a change of spin or the need to line up makes the real rate lower, perhaps by powers of ten. It's the forward rate alone, in the high-pressure limit, so a small molecule at a reactor's pressure can be far slower, and a surface far faster. The rates aren't checked against measurements, and an error of 10 kJ/mol changes one 8-fold at 300 °C. The methods share their entropies, whose error can be tenfold too, and isn't in the spread.", "200 °C": {"log10_of_the_rate_per_s": {"ωB97M-V": -18.1, "PBE0-D3(BJ)": -17.1, "r²SCAN-D4": -15.0, "ωB97M(2)": -18.8, "CCSD(T)": -18.5}, "spread_across_methods_in_powers_of_ten": 3.8, "in_ωB97M-V": {"set_by": "the products' parting", "ΔH_kJ_per_mol": 335, "log10_of_the_prefactor_of_exp(−ΔH/RT)_per_s": 18.9}}, "300 °C": {"log10_of_the_rate_per_s": {"ωB97M-V": -11.6, "PBE0-D3(BJ)": -10.8, "r²SCAN-D4": -9.1, "ωB97M(2)": -12.2, "CCSD(T)": -12.0}, "spread_across_methods_in_powers_of_ten": 3.1, "in_ωB97M-V": {"set_by": "the products' parting", "ΔH_kJ_per_mol": 334, "log10_of_the_prefactor_of_exp(−ΔH/RT)_per_s": 18.8}}, "400 °C": {"log10_of_the_rate_per_s": {"ωB97M-V": -7.1, "PBE0-D3(BJ)": -6.4, "r²SCAN-D4": -5.0, "ωB97M(2)": -7.6, "CCSD(T)": -7.4}, "spread_across_methods_in_powers_of_ten": 2.7, "in_ωB97M-V": {"set_by": "the products' parting", "ΔH_kJ_per_mol": 334, "log10_of_the_prefactor_of_exp(−ΔH/RT)_per_s": 18.8}}}, "species": [{"species": "GeMe3(OEt)", "name": "ethoxytrimethylgermane", "formula": "C5H14GeO", "spin": "singlet", "starts_relaxed": {"by the learned potential": 32, "by DFT, until clearly higher": 3}, "in_PBE0-D3(BJ)": {"bonds_to_the_centre": [{"ligand": "Me", "count": 2, "distances_Å": {"Ge–C": 1.946}, "bond_order": 0.88, "relaxed_force_constant_N_per_m": 258, "ligand's_intrinsic_charge_e": -0.26}, {"ligand": "Me", "count": 1, "distances_Å": {"Ge–C": 1.935}, "bond_order": 0.91, "relaxed_force_constant_N_per_m": 272, "ligand's_intrinsic_charge_e": -0.24}, {"ligand": "OEt", "count": 1, "distances_Å": {"Ge–O": 1.792}, "bond_order": 0.75, "relaxed_force_constant_N_per_m": 350, "ligand's_intrinsic_charge_e": -0.46}], "angles_degrees": {"C–Ge–C": [111, 113], "C–Ge–O": [103, 108]}, "centre's_charge_e": {"intrinsic": 1.22, "Bader": 1.82}, "dipole_moment_D": 1.49, "highest_filled_level_eV": -7.17, "orbital_gap_eV": 6.88, "zero_point_energy_kJ_per_mol": 472.5, "entropy_at_298_K_J_per_mol_K": 449, "strongest_harmonic_infrared_bands_[cm⁻¹,km/mol]": [[676, 61], [837, 165], [1112, 65], [1147, 142], [2969, 56]], "atoms_Å": "Ge 0.000 0.000 0.000; C -0.677 -1.006 1.523; H -1.300 -1.832 1.178; H 0.143 -1.418 2.112; H -1.278 -0.358 2.162; C 1.200 -1.086 -1.081; H 2.002 -1.504 -0.472; H 1.640 -0.481 -1.873; H 0.652 -1.912 -1.537; C -1.413 0.811 -1.044; H -2.018 1.458 -0.409; H -0.984 1.411 -1.846; H -2.056 0.046 -1.481; C 2.638 2.533 1.811; C 2.041 1.200 1.427; O 0.914 1.413 0.614; H 2.936 3.087 0.919; H 1.908 3.134 2.356; H 3.517 2.395 2.444; H 2.796 0.598 0.901; H 1.768 0.645 2.337"}}, {"species": "GeMe2(OEt)", "name": "ethoxodimethylgermanium", "formula": "C4H11GeO", "spin": "doublet", "⟨S²⟩_in_ωB97M-V": 0.752, "starts_relaxed": {"by the learned potential": 32, "by DFT, until clearly higher": 3}, "in_PBE0-D3(BJ)": {"bonds_to_the_centre": [{"ligand": "Me", "count": 1, "distances_Å": {"Ge–C": 1.953}, "bond_order": 0.94, "relaxed_force_constant_N_per_m": 240, "ligand's_intrinsic_charge_e": -0.22}, {"ligand": "Me", "count": 1, "distances_Å": {"Ge–C": 1.967}, "bond_order": 0.92, "relaxed_force_constant_N_per_m": 225, "ligand's_intrinsic_charge_e": -0.23}, {"ligand": "OEt", "count": 1, "distances_Å": {"Ge–O": 1.791}, "bond_order": 0.84, "relaxed_force_constant_N_per_m": 346, "ligand's_intrinsic_charge_e": -0.42}], "angles_degrees": {"C–Ge–C": [112], "C–Ge–O": [102, 108]}, "centre's_charge_e": {"intrinsic": 0.88, "Bader": 1.33}, "centre's_intrinsic_spin_population": 0.73, "dipole_moment_D": 1.24, "highest_filled_level_eV": -5.43, "orbital_gap_eV": 3.2, "zero_point_energy_kJ_per_mol": 374.3, "entropy_at_298_K_J_per_mol_K": 423, "strongest_harmonic_infrared_bands_[cm⁻¹,km/mol]": [[667, 64], [1110, 94], [1140, 139], [2984, 55], [3132, 50]], "atoms_Å": "Ge 0.000 0.000 0.000; C 1.631 0.282 1.037; H 1.969 1.309 0.884; H 1.441 0.116 2.097; H 2.406 -0.403 0.698; C -1.384 1.337 0.410; H -0.981 2.332 0.206; H -1.653 1.266 1.464; H -2.276 1.178 -0.193; C 0.378 0.548 -4.035; C -0.367 0.422 -2.727; O 0.563 0.274 -1.678; H 1.045 1.410 -4.012; H 0.979 -0.344 -4.218; H -0.322 0.671 -4.864; H -1.044 -0.442 -2.768; H -0.990 1.312 -2.566"}}, {"species": "Me", "name": "methyl radical", "formula": "CH3", "smiles": "[CH3]", "spin": "doublet", "⟨S²⟩_in_ωB97M-V": 0.753}], "run_times": ["search over shapes, conformers and spins, with the learned potential OrbMol-v2, 3 runs (4 to 21 atoms): 14 to 122 s each on 4 vCPUs (AMD EPYC).", "PBE0-D3(BJ) relaxations and vibrations, in the DFT code, 2 runs (17 to 21 atoms): 185 to 290 s each on 8 vCPUs (AMD EPYC).", "single points in four functionals, with PBE0's charges and bond orders, in the DFT code, 2 runs (17 to 21 atoms): 83 to 89 s each on 8 vCPUs (AMD EPYC).", "PBE0-D3(BJ) relaxations and vibrations, in the DFT code (4 atoms): 14 s on 4 vCPUs (Intel Xeon).", "single points in four functionals, with PBE0's charges and bond orders, in the DFT code (4 atoms): 15 s on 4 vCPUs (AMD EPYC).", "CCSD(T) in a triple-zeta basis, and MP2 in a quadruple-zeta one, in the DFT code, 2 runs (17 to 21 atoms): 521 to 754 s each on 16 vCPUs (AMD EPYC).", "CCSD(T) in a triple-zeta basis, and MP2 in a quadruple-zeta one, in the DFT code (4 atoms): 4 s on 4 vCPUs (AMD EPYC).", "PBE0-D3(BJ) single points of the two unrelaxed fragments, in the DFT code (17 atoms): 8 s on 4 vCPUs (AMD EPYC)."]}